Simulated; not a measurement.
{"formula": "Ba2TmInSe5", "space_group": "Cmc2_1", "property": "refractive index and optical absorption", "method": {"name": "r²SCAN+rVV10 by independent particles, moved to HSE06's gap, without excitons, local fields, phonons or spin–orbit coupling", "program": "our DFT code"}, "notes": ["The 4f electrons of Tm are held in the core, so every transition from or to them is missing, and the real crystal can absorb light below these onsets.", "Spin–orbit coupling, which is left out, may lower the onsets.", "The onsets share the error of HSE06's gap. In our tests on six semiconductors with 4f electrons in the core, HSE06's gap was narrower than the measured one, mostly an edge of absorption, by 0.35 eV on average and by up to 0.6.", "The remaining notes are on the crystal's structure and ground state.", "Tm is calculated as trivalent, with its 4f electrons held in the core, so their moment and levels are left out. Its PAW file is pslibrary's, regenerated with an added f projector that was set by agreement with VASP.", "Tm's empty 4f level may really lie below the conduction band, and narrow the gap.", "The gap in r²SCAN+rVV10 is typically 20 to 30% too narrow, by our tests."], "caution": "Some of these results are doubtful; see the notes after them.", "structure": {"cell": {"a": 4.24, "b": 18.746, "c": 13.303}, "sites": [["Ba", "4a", 0, 0.1178, 0], ["Ba", "4a", 0, 0.1334, 0.3689], ["Tm", "4a", 0, 0.2108, 0.6641], ["In", "4a", 0, 0.4478, 0.2445], ["Se", "4a", 0, 0.0515, 0.6304], ["Se", "4a", 0, 0.2911, 0.0268], ["Se", "4a", 0, 0.3119, 0.3108], ["Se", "4a", 0, 0.3551, 0.6816], ["Se", "4a", 0, 0.495, 0.9158]], "relaxed_in": "r²SCAN+rVV10", "starting_structure": "a calculated one from the Open Quantum Materials Database"}, "values": {"refractive_index_at_long_wavelengths": 2.47, "electronic_permittivity": 6.09, "refractive_index_at_589_nm": 2.7, "refractive_index_at_589_nm_by_polarisation": {"along a": 2.73, "along b": 2.67, "along c": 2.71}, "birefringence_at_long_wavelengths": 0.064, "birefringence_at_589_nm": 0.061, "abbe_number": null, "onset_of_direct_absorption_at_1_per_μm_eV": 2.2, "onset_above_band_gap_eV": 0.12, "onset_of_direct_absorption_at_10_per_μm_eV": 3.48, "direct_absorption_at_589_nm_per_μm": 0.24, "efficiency_of_an_ideal_solar_cell_0.5_μm_thick_by_direct_absorption_percent": 17.4}, "ground_state": {"method": "r²SCAN+rVV10", "program": "our DFT code", "energy_above_hull_meV_per_atom": 0, "magnetic_order_without_4f_moments": "none"}, "notes_on_the_results": {"notes": ["Every transition is moved up by 0.45 eV, which makes the least direct gap 2.08 eV, as in HSE06. That is also its band gap.", "The transition across r²SCAN+rVV10's least direct gap, at Γ, is allowed: its Kane energy 2|p|²/m is 1.20 eV, as a mean over polarisations (0.00 along a, 3.6 along b and 0.00 along c). Another strong transition lies only 0.10 eV higher, and isn't counted.", "Some polarisation reaches 1 per μm at 2.12 eV, and at 2.25 eV all of them do, a spread of 0.13 eV. By axis, it is first reached at 2.21 eV along a, 2.12 eV along b and 2.25 eV along c.", "Up to 9 eV, the mean ε₂, smoothed, has a peak of 8.9 at 5.9 eV.", "Light of 589 nm lies above the direct gap, so the index there is the real part of a complex one, which we haven't tested and which can change fast with the wavelength. The mean index rises by 0.1456 from 656 to 486 nm, for an Abbe number of 11.7, which doesn't count, since the crystal absorbs at or near those wavelengths.", "Sunlight (AM1.5G) offers 12.8 mA/cm² above the band gap of 2.08 eV, of which a film 500 nm thick on a mirror, with no reflection at its front, absorbs 10.6. With only the radiative loss of a perfect absorber with that gap, a film's efficiency would be 17.4%."], "on_the_method": {"known_error": "We have no test with 4f electrons held in the core, and in our tests on 54 other crystals with direct gaps over 1.2 eV, it missed the refractive index measured below the gap by 3% on average."}}, "run_times": {"this_property": ["Our DFT code, HSE06 single point with band energies (18 atoms, 20 k-points, bands at 2 k-points): 3.1 min on 32 vCPUs (AMD EPYC).", "Our DFT code, r²SCAN+rVV10 single point with independent-particle optics, 2 runs (18 atoms, 40 k-points): 1.9 min (1 k-point for the optics, 64 empty bands) and 29 min (123 empty bands) on 4 vCPUs (AMD EPYC).", "Together these used 3.7 vCPU-hours."]}}